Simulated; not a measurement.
{"formula": "C6H7N3", "space_group": "P2_1/c", "property": "band gap", "method": {"name": "HSE06, without phonons or spin–orbit coupling, but for the values that name the coupling", "program": "dft", "known_error": "In our tests on crystals of molecules or rare-gas atoms, HSE06's gap was 2 to 4.6 eV narrower than our G₀W₀'s and 3.8 narrower than one measured band gap, though 0.3 above one edge of absorption."}, "notes": ["HSE06's band edges were sought on its k-mesh, at points where the ground state's bands lie at or near their edges, and where its own levels pointed to a narrower gap. So a place that symmetry doesn't fix is usually taken from those bands, and is only rough.", "Coordinates of k are in the reciprocal axes of the conventional cell."], "values": {"band_gap_eV": 4.22, "gap_type": "indirect, but nearly direct", "valence_top_at": "near k = (0.31, 0, 0.18)", "conduction_bottom_at": "zone-boundary point k = (0.5, 0, 0)", "least_direct_gap_eV": 4.23, "least_direct_gap_at": "zone-boundary point k = (0.5, 0, 0)", "band_gap_with_spin_orbit_eV": 4.22}, "structure": {"cell": {"a": 3.814, "b": 15.291, "c": 10.613, "beta": 95.24}, "sites": [["C", "4e", 0.048, 0.1999, 0.3662], ["C", "4e", 0.1431, 0.1063, 0.8696], ["C", "4e", 0.1087, 0.5353, 0.829], ["C", "4e", 0.1471, 0.7268, 0.2463], ["C", "4e", 0.1765, 0.6897, 0.7999], ["C", "4e", 0.324, 0.6585, 0.3151], ["H", "4e", 0.0356, 0.6133, 0.5562], ["H", "4e", 0.1424, 0.009, 0.6465], ["H", "4e", 0.263, 0.0418, 0.8778], ["H", "4e", 0.2341, 0.0135, 0.2729], ["H", "4e", 0.3478, 0.1559, 0.8834], ["H", "4e", 0.2735, 0.55, 0.9156], ["H", "4e", 0.3304, 0.6857, 0.8908], ["N", "4e", 0.0485, 0.6151, 0.7551], ["N", "4e", 0.206, 0.1709, 0.4554], ["N", "4e", 0.4715, 0.6017, 0.3698]], "relaxed_in": "r²SCAN+rVV10", "starting_structure": "a measured one from the Crystallography Open Database"}, "ground_state": {"method": "r²SCAN+rVV10", "program": "dft", "energy_above_hull_meV_per_atom": 278, "band_gap_eV": 3.39, "magnetic_order": "none"}, "notes_on_the_results": {"notes": ["Spin–orbit coupling doesn't change the gap in r²SCAN on this structure, and so is taken not to change HSE06's.", "The remaining notes are on the crystal's structure and ground state.", "Its volume ends 9% smaller than in the measured structure from which it began. The calculation leaves out thermal and zero-point expansion."]}, "run_times": {"this_property": ["HSE06 single point with band energies (64 atoms, 10 k-points, bands at 7 k-points): 27 s on 16 vCPUs (AMD EPYC).", "r²SCAN single point, 2 runs (64 atoms): 8 s (20 k-points) and 12 s (72 k-points) on 16 vCPUs (AMD EPYC).", "r²SCAN single point with band energies, 3 runs (64 atoms, 20 k-points): from 8 s (bands at 20 k-points) to 17 s (bands at 55 k-points) on 16 vCPUs (AMD EPYC), summing to 38 s.", "r²SCAN+SOC single point with band energies (64 atoms, 20 k-points, with a search for the band edges over many further k-points): 26 s on 16 vCPUs (Intel Xeon).", "Together these used 30 vCPU-minutes.", "Of these, the runs added for a study of the band edges with spin–orbit coupling (methods run: r²SCAN, r²SCAN+SOC) used 22 vCPU-minutes.", "A calculation may also rest on runs that weren't added for it."]}}